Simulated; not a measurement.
{"formula": "CuSb3(PO4)6", "space_group": "R3", "property": "relaxed structure and formation energy", "method": {"name": "r²SCAN", "program": "dft", "known_error": "On oxides and halides in our tests, it missed measured formation enthalpies by 0.07 eV per atom and volumes by 1% on average. Its competing phases and elements may have used any of our builds. Put on one zero, their energies agreed within 0.13 meV per atom in nine of ten, but about one magnetic run in fifty ended in another state."}, "notes": ["The values with spin–orbit coupling rest on a further run, with no atom moved and the spins started along c. All the others leave it out.", "The hull is built from a list of measured and predicted phases of these elements, in the same method. Most of those were relaxed by a learned potential and then loosely by DFT, which in a few left the potential's cell as it was.", "In our tests the cohesive energies of 22 transition metals missed by 0.4 eV per atom on average, and a compound carries its elements' errors in proportion.", "A label such as Sb1 counts that element's sites, in the structure's order.", "The formation energy is relative to fcc Cu, rhombohedral Sb, black P (measured enthalpies usually start from red P or else from white P, which lies higher) and O₂ molecules.", "r²SCAN can choose the wrong magnetic order, or give one to a crystal that really has none."], "caution": "Some of these results are doubtful; see the notes after them.", "structure": {"cell": {"a": 8.249, "c": 22.211}, "sites": [["Cu", "3a", 0, 0, 0.0042], ["Sb", "3a", 0, 0, 0.213], ["Sb", "3a", 0, 0, 0.498], ["Sb", "3a", 0, 0, 0.7059], ["P", "9b", 0.0036, 0.2839, 0.1026], ["P", "9b", 0.0052, 0.7126, 0.6065], ["O", "9b", 0.0849, 0.2223, 0.7563], ["O", "9b", 0.0005, 0.8019, 0.5456], ["O", "9b", -0.0335, 0.7989, 0.2668], ["O", "9b", 0.0887, 0.2221, 0.0544], ["O", "9b", 0.1439, 0.4616, 0.8309], ["O", "9b", 0.1963, 0.7526, 0.322], ["O", "9b", 0.1311, 0.4969, 0.1114], ["O", "9b", 0.2011, 0.7589, 0.6198]], "relaxed_in": "r²SCAN", "before_relaxation": {"source": "a calculated one from the Materials Project", "space_group": "R3", "cell": {"a": 8.602, "c": 22.071}, "sites": [["Cu", "3a", 0, 0, 0], ["Sb", "3a", 0, 0, 0.2118], ["Sb", "3a", 0, 0, 0.4987], ["Sb", "3a", 0, 0, 0.712], ["P", "9b", 0.0002, 0.2843, 0.1034], ["P", "9b", 0.0049, 0.7112, 0.6058], ["O", "9b", 0.0285, 0.1922, 0.7675], ["O", "9b", 0.0307, 0.8253, 0.5478], ["O", "9b", 0.0322, 0.8383, 0.2668], ["O", "9b", 0.0334, 0.2064, 0.0474], ["O", "9b", 0.1583, 0.4587, 0.8298], ["O", "9b", 0.1619, 0.702, 0.3291], ["O", "9b", 0.1688, 0.4738, 0.1105], ["O", "9b", 0.1718, 0.6971, 0.6099]]}}, "values": {"formation_energy_eV_per_atom": -1.95, "energy_above_hull_meV_per_atom": 0, "cohesive_energy_eV_per_atom": 4.89, "band_gap_eV": 1.62, "gap_is_direct": false, "least_direct_gap_eV": 1.73, "density_g_per_cm3": 3.8, "volume_Å3_per_atom": 12.83, "magnetic_order": "ferromagnetic", "kind_of_order_is_decided_in_this_method": false, "net_moment_μB_per_formula_unit": 2.0, "formation_energy_with_spin_orbit_eV_per_atom": -1.946, "band_gap_with_spin_orbit_eV": 1.61, "dimensions_of_bonding": 3, "is_polar": true, "nearest_neighbours_Å": {"P–O": 1.49, "Cu–O": 1.95, "Sb–O": 1.95}, "neighbours": {"Cu": "6 O (3 at 1.95 and 3 at 1.97 Å) [CuO₆ octahedron]", "Sb1, Sb2 and Sb3": "6 O at 1.95 to 1.96 Å [SbO₆ octahedron, angles 84 to 98°]", "P1 and P2": "4 O at 1.49 to 1.56 Å", "O1, O2, O3, O5, O6 and O7": "1 P at 1.54 to 1.56 Å and 1 Sb at 1.95 to 1.96 Å (P–O–Sb 135 to 152°)", "O4 and O8": "1 P at 1.49 to 1.50 Å and 1 Cu at 1.95 to 1.97 Å (P–O–Cu 135 to 139°)"}, "lowest_mixture_of_other_formulas": [{"formula": "SbO(PO4)", "space_group": "C2/c", "share_of_atoms": 0.618, "formation_energy_eV_per_atom": -1.939, "structure_is_from": "the Materials Project"}, {"formula": "CuP4O11", "space_group": "P-1", "share_of_atoms": 0.235, "formation_energy_eV_per_atom": -2.038, "structure_is_from": "the Materials Project"}, {"formula": "CuP2O6", "space_group": "C2/c", "share_of_atoms": 0.132, "formation_energy_eV_per_atom": -1.973, "structure_is_from": "the Materials Project"}, {"formula": "O2", "space_group": "C2/m", "share_of_atoms": 0.015, "formation_energy_eV_per_atom": -0.028, "structure_is_from": "the Materials Project"}], "energy_above_that_mixture_meV_per_atom": -11}, "notes_on_the_results": {"notes": ["DFT reaches this structure both by itself and after a learned potential has taken the relaxation's first steps. No distortion of lower symmetry was looked for, except any that an order of spins or orbitals brings, so the crystal may be unstable against one.", "The crystal's relaxation moved far from the starting structure.", "Through its 6 O, Cu shares corners with 6 P. Through its 6 O, each Sb shares corners with 6 P. Through its 4 O, each P shares corners with 1 Cu and 3 Sb.", "Learned potentials relaxed some other structures of this formula and put them higher, and DFT didn't calculate them, so one may still be lower.", "The relaxed crystal is itself among the listed phases, one from Alexandria.", "The magnetic order is undecided, since the lowest states are too close to rank with confidence. The spins lie 8.2 Å or more apart and hardly couple, so they would be paramagnetic at all but the lowest temperatures.", "The band gap runs from the top of the valence bands at the zone-boundary point k = (0, 0.5, 1) in the majority spin to the bottom of the conduction bands at the zone-boundary point k = (0, 0.5, 1) in the other. The least direct gap within one spin lies at a point near k = (0.15, −0.14, 0.84). Here k is in the reciprocal axes of the conventional cell.", "Without a U, the gap in r²SCAN of a compound with moments on an open d shell can be several times too narrow."]}, "run_times": {"relaxation_and_ground_state": ["The learned potential PET-MAD, first guess at the structure, which DFT may not use (34 atoms): 18 s on 4 vCPUs (Intel Xeon).", "r²SCAN single point, 10 runs: from 16 s (34 atoms, 16 k-points, light settings) to 2.3 min (68 atoms, 16 k-points, spin-polarised, light settings) on 4 vCPUs, summing to 10 min.", "r²SCAN single point (68 atoms, 64 k-points, spin-polarised): 2.2 min on 16 vCPUs (AMD EPYC).", "r²SCAN relaxation, 2 runs (34 atoms, 25 k-points, spin-polarised): 49 s (7 steps) and 69 s (9 steps) on 4 vCPUs.", "r²SCAN single point with band energies, 4 runs (34 atoms, spin-polarised): from 18 s (16 k-points, bands at 15 k-points) to 64 s (128 k-points, bands at 41 k-points) on 16 vCPUs (AMD EPYC), summing to 2.9 min.", "r²SCAN+SOC single point with band energies (34 atoms, 16 k-points, bands at 15 k-points): 39 s on 16 vCPUs (AMD EPYC).", "Together these used 2.4 vCPU-hours."]}}